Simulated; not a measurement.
{"formula": "Cs2CeV3F12", "space_group": "R-3m", "property": "altermagnetism and spin splitting", "method": {"name": "r²SCAN+U (U = 1 eV on Ce and 1 eV on V)", "program": "dft", "known_error": "Its classing of a given order agreed with a second analysis for all 137 antiferromagnets in our tests, so it is as sure as the calculated order and structure."}, "notes": ["The remaining notes are on the crystal's structure and ground state.", "r²SCAN+U can choose the wrong magnetic order, or give one to a crystal that really has none."], "caution": "The crystal's structure or ground state is in some doubt; see the notes after the results.", "values": {"is_altermagnet": false, "largest_spin_moment_within_a_sphere_μB": 2.02}, "structure": {"cell": {"a": 7.667, "c": 18.068}, "sites": [["Cs", "6c", 0, 0, 0.3886], ["Ce", "3a", 0, 0, 0], ["V", "9d", 0.5, 0, 0.5], ["F", "18h", 0.1243, 0.8757, 0.1574], ["F", "18h", 0.1616, 0.8384, 0.9465]], "relaxed_in": "r²SCAN+U (U = 1 eV on Ce and 1 eV on V)", "starting_structure": "a calculated one from the Alexandria database"}, "ground_state": {"method": "r²SCAN+U", "program": "dft", "energy_above_hull_meV_per_atom": 40, "magnetic_order": "antiferromagnetic"}, "notes_on_the_results": {"notes": ["In the calculated order, V spins are parallel out to 3.83 Å, and opposed in all of the V–V pairs at 6.42 Å and in none at 6.64 Å. In the calculated order, Ce spins are opposed in all of the Ce–Ce pairs at 7.47 Å and in none at 7.67 Å. The real crystal's pattern can be another.", "It isn't an altermagnet, since a translation takes one spin's atoms to the other's, which makes the two spins' bands the same at every k-point. None of the orders that were searched is one.", "The remaining notes are on the crystal's structure and ground state.", "The ground state's Fermi level lies about 0.3 eV below a gap of about 0.9 eV, with 2 holes between them for every 36 atoms.", "The crystal comes out as a metal with its U, which suits insulators: a U favours moments, and an order of charges or orbitals that would open a gap can be missed."]}}